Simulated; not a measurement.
{"formula": "Y4BCl6", "space_group": "Pbam", "property": "relaxed structure and formation energy", "method": {"name": "r²SCAN+rVV10", "program": "dft"}, "notes": ["A learned potential took the relaxation's first steps, and DFT finished it. No distortion of lower symmetry was looked for, except any that an order of spins or orbitals brings, so the crystal may be unstable against one.", "The hull is built from a list of measured and predicted phases of these elements, in the same method. Most of those were relaxed by a learned potential and then loosely by DFT, which in a few left the potential's cell as it was.", "In our tests the cohesive energies of 22 transition metals missed by 0.4 eV per atom on average, and a compound carries its elements' errors in proportion.", "The states at the Fermi level are averaged over about 0.1 eV.", "A label such as Y1 counts that element's sites, in the structure's order.", "Our list of phases has no other structure of this formula, so none was compared."], "structure": {"cell": {"a": 12.346, "b": 12.995, "c": 3.844}, "sites": [["Y", "4g", 0.1213, 0.1557, 0], ["Y", "4h", 0.1131, 0.9204, 0.5], ["B", "2a", 0, 0, 0], ["Cl", "4g", 0.2464, 0.8299, 0], ["Cl", "4h", 0.0083, 0.2594, 0.5], ["Cl", "4h", 0.2412, 0.5833, 0.5]], "relaxed_in": "r²SCAN+rVV10", "before_relaxation": {"source": "a guess, made by putting other elements into another crystal's structure, and relaxing or resizing it with learned potentials", "space_group": "Pbam", "cell": {"a": 12.648, "b": 13.1, "c": 3.874}, "sites": [["Y", "4g", 0.1267, 0.1497, 0], ["Y", "4h", 0.1073, 0.9154, 0.5], ["B", "2a", 0, 0, 0], ["Cl", "4g", 0.233, 0.8177, 0], ["Cl", "4h", 0.0219, 0.2572, 0.5], ["Cl", "4h", 0.2431, 0.5725, 0.5]]}}, "values": {"formation_energy_eV_per_atom": -2.153, "energy_above_hull_meV_per_atom": 0, "cohesive_energy_eV_per_atom": 5.02, "band_gap_eV": 0.0, "states_at_fermi_level_per_eV_per_atom": 0.33, "unenhanced_sommerfeld_coefficient_mJ_per_K2_per_mol_of_atoms": 0.78, "density_g_per_cm3": 3.12, "volume_Å3_per_atom": 28.03, "magnetic_order": "none", "dimensions_of_bonding": 3, "is_polar": false, "nearest_neighbours_Å": {"Y–B": 2.52, "Y–Cl": 2.73}, "neighbours": {"Y1": "1 B at 2.52 Å and 5 Cl (4 at 2.73 and 1 at 2.79 Å) [YBCl₅ octahedron, angles 84 to 95°]", "Y2": "2 B at 2.59 Å, 4 Cl (2 at 2.78 and 2 at 2.79 Å) and 1 Y at 3.48 Å [YB₂Cl₄ octahedron, angles 87 to 96°]", "B": "6 Y (2 at 2.52 and 4 at 2.59 Å)", "Cl1": "3 Y at 2.79 Å", "Cl2": "3 Y (2 at 2.73 and 1 at 2.78 Å)", "Cl3": "3 Y (2 at 2.73 and 1 at 2.78 Å)"}, "lowest_mixture_of_other_formulas": [{"formula": "Y3BCl3", "space_group": "I4_132", "share_of_atoms": 0.636, "formation_energy_eV_per_atom": -1.832, "structure_is_from": "the Materials Project"}, {"formula": "YCl3", "space_group": "Cmcm", "share_of_atoms": 0.364, "formation_energy_eV_per_atom": -2.705, "structure_is_from": "our own calculations"}], "energy_above_that_mixture_meV_per_atom": -3}, "notes_on_the_results": {"notes": ["Through its 5 Cl, Y1 shares edges with 2 Y, and corners with 6 Y (Y–Cl–Y 82 to 133°). Through its 4 Cl, Y2 shares corners with 8 Y (Y–Cl–Y 82 to 133°). That count leaves out B.", "The formation energy is relative to hcp Y (ferromagnetic in r²SCAN+rVV10, unlike the real metal; the moments lower that metal by about 40 meV per Y atom), α-rhombohedral B and Cl₂ molecules.", "The YCl₃ in the mixture lies 29 meV per atom below a measured form, which is in space group C2/m (COD 1528118).", "No lower state came from starting with parallel spins."], "on_the_method": {"known_error": "On compounds with a large volume per atom in our tests, it missed measured formation enthalpies by 0.06 eV per atom and volumes by 1.7% on average. Its competing phases and elements may have used any of our builds. Put on one zero, their energies agreed within 0.13 meV per atom in nine of ten, but about one magnetic run in fifty ended in another state."}}, "run_times": {"relaxation_and_ground_state": ["The learned potential PET-MAD, first guess at the structure, which DFT may not use (22 atoms): 10 s on 4 vCPUs (Intel Xeon).", "r²SCAN+rVV10 single point, 4 runs (22 atoms): from 14 s (144 k-points) to 26 s (20 k-points, spin-polarised) on 16 vCPUs (Intel Xeon), summing to 77 s.", "r²SCAN+rVV10 single point (22 atoms, 32 k-points, light settings): 40 s on 4 vCPUs (Intel Xeon).", "r²SCAN+rVV10 relaxation (22 atoms, 56 k-points, 6 steps): 31 s on 16 vCPUs (Intel Xeon).", "r²SCAN+rVV10 single point with band energies (22 atoms, 90 k-points, bands at 94 k-points): 50 s on 16 vCPUs (Intel Xeon).", "Together these used 45 vCPU-minutes."]}}